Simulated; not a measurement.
{"formula": "Mn4Nb2O9", "space_group": "P-3c1", "property": "formation and cohesive energy", "units": {"formation energy": "eV per atom", "cohesive energy": "eV per atom"}, "notes": ["The measured volume is a single paper's, mostly at room temperature, and other papers' can differ from it by 1 or 2%.", "These energies are for 0 K, without zero-point motion, and without spin–orbit coupling unless their method names it.", "The starting structure is a measured one from the Crystallography Open Database, with 30 atoms in the primitive cell.", "The ground states with a U are in r²SCAN+U (U = 1.7 eV on Mn) and PBE+U (U = 3.9 eV on Mn).", "Each ground state has the lowest of a few collinear magnetic orders, which needn't be the real crystal's.", "A method without structure_from relaxed the crystal itself. Its time sums all of its runs on this crystal, with any search of magnetic orders. A method with structure_from starts from that ground state, whose runs its time leaves out, and so does one with relaxed_again_from, which then relaxes the crystal by its own method. Runs on elements and free atoms, which many crystals share, are mostly left out too. Machines differ, so like runs' times can differ severalfold. K-points are counted before symmetry."], "caution": "Some of these results are doubtful; see the notes after them.", "calculated": {"the local density approximation": [{"method": "LDA", "program": "dft", "notes": ["Its PAW files were made for PBE, and in tests two programs' LDA formation energies typically differed by 0.01 eV per atom, and by 0.02 in oxides."], "values": {"formation energy": -2.116}, "volume_above_measured_percent": -9.0, "magnetic_order": "antiferromagnetic", "vCPU_hours": 2.2, "longest_run": "LDA single point (30 atoms, 50 k-points, spin-polarised, light settings): 38 s on 4 vCPUs (Intel Xeon)"}], "GGAs": [{"method": "BLYP", "program": "dft", "values": {"formation energy": -2.141}, "volume_above_measured_percent": 3.0, "magnetic_order": "antiferromagnetic", "vCPU_hours": 2.4, "longest_run": "BLYP single point with band energies (30 atoms, 144 k-points, bands at 12 k-points, spin-polarised): 46 s on 16 vCPUs (Intel Xeon)"}, {"method": "PBE", "program": "dft", "values": {"formation energy": -1.984}, "volume_above_measured_percent": -0.4, "magnetic_order": "antiferromagnetic", "vCPU_hours": 2.4, "longest_run": "PBE single point (60 atoms, 36 k-points, spin-polarised, light settings): 45 s on 16 vCPUs (AMD EPYC)"}, {"method": "PBEsol", "program": "dft", "values": {"formation energy": -1.979}, "volume_above_measured_percent": -4.9, "magnetic_order": "antiferromagnetic", "vCPU_hours": 2.1, "longest_run": "PBEsol single point (30 atoms, 50 k-points, spin-polarised, light settings): 35 s on 4 vCPUs (Intel Xeon)"}, {"method": "revPBE", "program": "dft", "values": {"formation energy": -1.897}, "volume_above_measured_percent": 2.3, "magnetic_order": "antiferromagnetic", "vCPU_hours": 2.5, "longest_run": "revPBE single point (60 atoms, 36 k-points, spin-polarised, light settings): 50 s on 16 vCPUs (Intel Xeon)"}, {"method": "RPBE", "program": "dft", "values": {"formation energy": -1.906}, "volume_above_measured_percent": 3.3, "magnetic_order": "antiferromagnetic", "vCPU_hours": 1.9, "longest_run": "RPBE single point (30 atoms, 36 k-points, spin-polarised, light settings): 33 s on 4 vCPUs (Intel Xeon)"}], "GGAs with dispersion forces": [{"method": "PBE+D3", "program": "dft", "caution": "Some of these results are doubtful; see the notes after them.", "values": {"formation energy": -2.058}, "volume_above_measured_percent": -1.3, "magnetic_order": "antiferromagnetic", "vCPU_hours": 2.3, "longest_run": "PBE+D3 single point with band energies (30 atoms, 144 k-points, bands at 11 k-points, spin-polarised): 38 s on 16 vCPUs (AMD EPYC)", "notes_on_the_results": {"notes": ["Its formation energy is from antiferromagnetic γ-Mn (space group I4/mmm, not its usual form), bcc Nb (space group Im-3m) and O₂ molecules."]}}, {"method": "revPBE+D3", "program": "dft", "caution": "Some of these results are doubtful; see the notes after them.", "values": {"formation energy": -2.03}, "volume_above_measured_percent": -1.4, "magnetic_order": "antiferromagnetic", "vCPU_hours": 2.7, "longest_run": "revPBE+D3 single point with band energies (30 atoms, 144 k-points, bands at 48 k-points, spin-polarised): 98 s on 16 vCPUs (AMD EPYC)", "notes_on_the_results": {"notes": ["Its formation energy is from antiferromagnetic γ-Mn (space group I4/mmm, not its usual form), bcc Nb (space group Im-3m) and O₂ molecules."]}}], "meta-GGAs": [{"method": "r²SCAN", "program": "dft", "values": {"formation energy": -2.434, "cohesive energy": 5.86}, "volume_above_measured_percent": -1.8, "magnetic_order": "antiferromagnetic", "vCPU_hours": 2.7, "longest_run": "r²SCAN single point with band energies (30 atoms, 144 k-points, bands at 48 k-points, spin-polarised): 88 s on 16 vCPUs (AMD EPYC)", "notes_on_the_results": {"notes": ["Its formation energy is from antiferromagnetic δ-Mn (space group Im-3m, lower in r²SCAN than its usual form), bcc Nb (space group Im-3m) and O₂ molecules."]}}, {"method": "r²SCAN+D3", "program": "dft", "caution": "Some of these results are doubtful; see the notes after them.", "values": {"formation energy": -2.473}, "volume_above_measured_percent": -1.5, "magnetic_order": "antiferromagnetic", "vCPU_hours": 2.4, "longest_run": "r²SCAN+D3 single point with band energies (30 atoms, 144 k-points, bands at 48 k-points, spin-polarised): 47 s on 16 vCPUs (AMD EPYC)"}, {"method": "r²SCAN+D4", "program": "dft", "values": {"formation energy": -2.49}, "volume_above_measured_percent": -2.5, "magnetic_order": "antiferromagnetic", "vCPU_hours": 2.7, "longest_run": "r²SCAN+D4 relaxation (30 atoms, 36 k-points, spin-polarised, 6 steps): 44 s on 16 vCPUs (AMD EPYC)"}, {"method": "r²SCAN+rVV10", "program": "dft", "values": {"formation energy": -2.475, "cohesive energy": 6.01}, "volume_above_measured_percent": -2.7, "magnetic_order": "antiferromagnetic", "vCPU_hours": 2.9, "longest_run": "r²SCAN+rVV10 single point with band energies (30 atoms, 144 k-points, bands at 48 k-points, spin-polarised): 42 s on 16 vCPUs (AMD EPYC)", "notes_on_the_results": {"notes": ["Its formation energy is from antiferromagnetic δ-Mn (space group Im-3m, lower in r²SCAN+rVV10 than its usual form), bcc Nb (space group Im-3m) and O₂ molecules."]}}], "functionals with a Hubbard U": [{"method": "PBE+U", "program": "dft", "is_fitted_to_such_measurements": true, "notes": ["The reference energies of O₂, F₂, Cl₂ and each metal with a U, and most values of U, were fitted to measured formation enthalpies, which may have included this crystal's."], "values": {"formation energy": -2.547}, "volume_above_measured_percent": 3.5, "magnetic_order": "antiferromagnetic", "vCPU_hours": 1.9, "longest_run": "PBE+U single point (30 atoms, 36 k-points, spin-polarised, light settings): 33 s on 4 vCPUs (Intel Xeon)"}, {"method": "r²SCAN+U", "program": "dft", "is_fitted_to_such_measurements": true, "notes": ["The reference energies of O₂, F₂, Cl₂ and each metal with a U, and most values of U, were fitted to measured formation enthalpies, which may have included this crystal's."], "values": {"formation energy": -2.533}, "volume_above_measured_percent": -0.3, "magnetic_order": "antiferromagnetic", "vCPU_hours": 3.0, "longest_run": "r²SCAN+U single point with band energies (30 atoms, 144 k-points, bands at 48 k-points, spin-polarised): 47 s on 16 vCPUs (AMD EPYC)"}], "hybrid functionals": [{"method": "B3LYP", "program": "dft", "values": {"formation energy": -2.527}, "volume_above_measured_percent": 1.8, "magnetic_order": "antiferromagnetic", "vCPU_hours": 19, "longest_run": "B3LYP relaxation (30 atoms, 36 k-points, spin-polarised, 7 steps): 12 min on 32 vCPUs (Intel Xeon)"}, {"method": "HSE06", "program": "dft", "values": {"formation energy": -2.374}, "volume_above_measured_percent": -0.8, "magnetic_order": "antiferromagnetic", "vCPU_hours": 12, "longest_run": "HSE06 relaxation (30 atoms, 36 k-points, spin-polarised, 6 steps): 4.6 min on 32 vCPUs (Intel Xeon)"}, {"method": "HSEsol", "program": "dft", "values": {"formation energy": -2.441}, "volume_above_measured_percent": -3.5, "magnetic_order": "antiferromagnetic", "vCPU_hours": 27, "longest_run": "HSEsol relaxation (30 atoms, 36 k-points, spin-polarised, 7 steps): 20 min on 32 vCPUs (Intel Xeon)"}, {"method": "PBE0", "program": "dft", "values": {"formation energy": -2.395}, "volume_above_measured_percent": -0.8, "magnetic_order": "antiferromagnetic", "vCPU_hours": 13, "longest_run": "PBE0 relaxation (30 atoms, 36 k-points, spin-polarised, 6 steps): 5.2 min on 32 vCPUs (Intel Xeon)"}, {"method": "r²SCAN0", "program": "dft", "values": {"formation energy": -2.594}, "volume_above_measured_percent": -1.8, "magnetic_order": "antiferromagnetic", "vCPU_hours": 12, "longest_run": "r²SCAN0 single point (30 atoms, 36 k-points, spin-polarised): 4.5 min on 32 vCPUs (Intel Xeon)"}, {"method": "r²SCANh", "program": "dft", "values": {"formation energy": -2.512}, "volume_above_measured_percent": -1.6, "magnetic_order": "antiferromagnetic", "vCPU_hours": 10, "longest_run": "r²SCANh single point (30 atoms, 36 k-points, spin-polarised): 3.4 min on 32 vCPUs (Intel Xeon)"}]}, "notes_on_the_results": {"notes_on_several_methods": [{"methods": ["BLYP", "PBE", "PBEsol", "revPBE", "RPBE"], "note": "Its formation energy is from α-Mn (space group I-43m, taken as ferrimagnetic, unlike the real metal), bcc Nb (space group Im-3m) and O₂ molecules."}, {"methods": ["PBE+D3", "revPBE+D3", "r²SCAN+D3", "HSE06+D3"], "note": "D3's coefficients change steeply with this crystal's size, which may have given it a false cell, energy, modulus or magnetic order."}, {"methods": ["r²SCAN+D3", "r²SCAN+D4", "B3LYP", "HSE06", "HSEsol", "PBE0", "r²SCAN0", "r²SCANh"], "note": "Its formation energy is from antiferromagnetic δ-Mn (space group Im-3m, not its usual form), bcc Nb (space group Im-3m) and O₂ molecules."}]}}